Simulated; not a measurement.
{"formula": "Sr2Pd3Ge", "space_group": "R-3m", "property": "relaxed structure and formation energy", "method": {"name": "r²SCAN", "program": "dft", "known_error": "On alloys and other crystals with few anions or none in our tests, it missed measured formation enthalpies by 0.05 eV per atom and volumes by 1.5% on average. Its competing phases and elements may have used any of our builds. Put on one zero, their energies agreed within 0.13 meV per atom in nine of ten, but about one magnetic run in fifty ended in another state."}, "notes": ["A learned potential took the relaxation's first steps, and DFT finished it. No distortion of lower symmetry was looked for, except any that an order of spins or orbitals brings, so the crystal may be unstable against one.", "The hull is built from a list of measured and predicted phases of these elements, in the same method. Most of those were relaxed by a learned potential and then loosely by DFT, which in a few left the potential's cell as it was.", "In our tests the cohesive energies of 22 transition metals missed by 0.4 eV per atom on average, and a compound carries its elements' errors in proportion.", "The states at the Fermi level are averaged over about 0.1 eV.", "The formation energy is relative to fcc Sr (ferromagnetic in r²SCAN, unlike the real metal; the moments lower that metal by about 8 meV per Sr atom), fcc Pd (ferromagnetic in r²SCAN, unlike the real metal; the moments lower that metal by about 10 meV per Pd atom) and diamond Ge.", "Our list of phases has no other structure of this formula, so none was compared."], "structure": {"cell": {"a": 5.766, "c": 12.725}, "sites": [["Sr", "6c", 0, 0, 0.3727], ["Pd", "9d", 0.5, 0, 0.5], ["Ge", "3a", 0, 0, 0]], "relaxed_in": "r²SCAN", "before_relaxation": {"source": "a calculated one from the Alexandria database", "space_group": "R-3m", "cell": {"a": 5.787, "c": 12.943}, "sites": [["Sr", "6c", 0, 0, 0.3733], ["Pd", "9d", 0.5, 0, 0.5], ["Ge", "3a", 0, 0, 0]]}}, "values": {"formation_energy_eV_per_atom": -0.691, "energy_above_hull_meV_per_atom": 38, "cohesive_energy_eV_per_atom": 3.99, "band_gap_eV": 0.0, "states_at_fermi_level_per_eV_per_atom": 0.43, "unenhanced_sommerfeld_coefficient_mJ_per_K2_per_mol_of_atoms": 1.0, "density_g_per_cm3": 7.71, "volume_Å3_per_atom": 20.35, "magnetic_order": "none", "dimensions_of_bonding": 3, "is_polar": false, "nearest_neighbours_Å": {"Pd–Ge": 2.7, "Sr–Pd": 3.11}, "neighbours": {"Sr": "9 Pd (3 at 3.11 and 6 at 3.31 Å), 4 Sr (1 at 3.24 and 3 at 3.48 Å) and 3 Ge at 3.37 Å", "Pd": "2 Ge at 2.70 Å, 4 Pd at 2.88 Å and 6 Sr (2 at 3.11 and 4 at 3.31 Å)", "Ge": "6 Pd at 2.70 Å and 6 Sr at 3.37 Å [icosahedron]"}, "lowest_mixture_of_other_formulas": [{"formula": "SrPd2", "space_group": "Fd-3m", "share_of_atoms": 0.5, "formation_energy_eV_per_atom": -0.661, "structure_is_from": "the Materials Project"}, {"formula": "SrPdGe", "space_group": "P2_1/c", "share_of_atoms": 0.5, "formation_energy_eV_per_atom": -0.797, "structure_is_from": "Alexandria"}], "energy_above_that_mixture_meV_per_atom": 38}, "notes_on_the_results": {"notes": ["The relaxed crystal is itself among the listed phases, one built by analogy with a form of Ca₂Pd₃Ge.", "No lower state came from starting with parallel spins."]}, "run_times": {"relaxation_and_ground_state": ["The learned potential PET-MAD, first guess at the structure, which DFT may not use (6 atoms): 17 s on 4 vCPUs (Intel Xeon).", "r²SCAN single point, 5 runs (6 atoms): from 7 s (7×7×7 k-mesh, light settings) to 14 s (9×9×9 k-mesh) on 4 vCPUs (AMD EPYC), summing to 53 s.", "r²SCAN relaxation (6 atoms, 7×7×7 k-mesh, 5 steps): 16 s on 4 vCPUs (AMD EPYC).", "r²SCAN relaxation (6 atoms, 9×9×9 k-mesh, 4 steps): 7 s on 16 vCPUs (AMD EPYC).", "r²SCAN single point with band energies (6 atoms, 432 k-points, bands at 189 k-points): 18 s on 4 vCPUs (AMD EPYC).", "Together these used 8.8 vCPU-minutes."]}}